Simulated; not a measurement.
{"material": "amorphous Pb₄₅Nb₂₇Hf₂₀Bi₈ oxide", "nominal_atomic_percent": {"Bi": 3.02, "Hf": 7.56, "Nb": 10.21, "O": 62.19, "Pb": 17.01}, "how_its_cells_were_made": "The learned potential PET-MAD-S 1.6 cooled 6 melts of about 100 atoms (starting temperature 3800 to 4500 K) at 84 to 99 K/ps, with its pressure corrected to DFT's, to 45% of their starting temperature, and then to 300 K in a few ps. VASP, in r²SCAN+rVV10 without spin, then relaxed each glass's atoms and volume at 0 K. Springs kept the hot anions from pairing. So fast a quench leaves more disorder than a real glass has, and the composition may really crystallise or unmix.", "cells": 6, "density": {"method": "The volume that VASP's r²SCAN+rVV10 gave after the learned potential's quench.", "known_error": "It was 4% from the measured density (root mean square) in 45 oxide glasses and dense films.", "g_per_cm3": 7.69}, "thermal_conductivity": {"method": "Calculated by the harmonic theory of Allen and Feldman, in r²SCAN+rVV10 without spin, by our plane-wave PAW DFT code. That relaxed each cell's atoms again at its volume, to 0.003 eV/Å, and found its force constants by perturbation theory, at 500 eV and Γ. They were interpolated to 4×4×4 wavevectors, with the long-ranged forces of the Born charges. A mode's diffusivity sums its couplings to the others by the heat flux, and we gave that sum's delta function a Gaussian's standard deviation of 0.84 to 0.89 meV, which is four spacings of the lower half of the modes. The modes have Bose–Einstein statistics, and the structure is frozen at every temperature. Anharmonicity, the long free paths of sound waves, any electrons' heat and a film's interfaces are left out.", "known_error": "It usually reads low, and it failed its check on films. For about 55 bulk oxide glasses at room temperature, it gave a median 0.8 of the measured value, and 0.65 to 1.1 for eight in ten. About a quarter of those were measured as diffusivities, which we multiplied by our own heat capacities. For 19 oxide and nitride films the median was 0.8 too, but that range was 0.5 to 1.6, and it predicted the changes between one laboratory's films no better than assuming none. In–Zn and In–Ga–Zn oxides read 0.45 to 0.75, and no oxide of Hf or Zr could be checked. Other temperatures are nearly unchecked, and the cold values can be much lower still, as Si₃N₄'s was at 100 K.", "numerical_tests": "In tests on three to fourteen oxide cells each, other k-points, a higher cutoff or HSE06 moved the value at 300 K by under 2%. Twice the atoms moved Al₂O₃'s by 2%, and SiO₂'s by −1 ± 8%. VASP's force constants, with our own sum, agreed within 3% in two cells.", "cautions": ["Some of these results are doubtful; see the notes after them."], "at_300_k_w_per_m_k": 0.514, "its_standard_error_over_the_cells": 0.01, "by_cell_at_300_k_w_per_m_k": {"1": 0.484, "2": 0.48, "3": 0.518, "4": 0.556, "5": 0.55, "6": 0.498}, "thermal_diffusivity_at_300_k_mm2_per_s": 0.247, "by_temperature_w_per_m_k": {"100 K": 0.275, "150 K": 0.364, "200 K": 0.431, "250 K": 0.48, "300 K": 0.514, "400 K": 0.557, "500 K": 0.581, "600 K": 0.595}, "notes_on_the_results": {"cautions": ["In cells 3, 4 and 5, some interpolated modes away from Γ are imaginary, and are left out."]}}, "minimum_thermal_conductivity": {"method": "Cahill and Pohl's formula, for comparison, with the speeds of sound from Voigt's averages of VASP's r²SCAN+rVV10 elastic constants. For those a learned potential proposed how the ions follow a strain.", "known_error": "For about 75 oxides and nitrides, the value at 300 K was a median 1.0 times the measured one, and 0.7 to 1.6 for eight in ten. Such cells' Young's moduli average about a fifth under the measured ones, so the speeds are probably a tenth low.", "longitudinal_and_transverse_speeds_km_per_s": [3.18, 1.64], "at_300_k_w_per_m_k": 0.54, "at_high_temperature_w_per_m_k": 0.56}, "thermodynamics": {"method": "Our harmonic sums over the same r²SCAN+rVV10 modes of our DFT code, at constant volume.", "known_error": "They weren't checked against measurements. They leave out anharmonicity, expansion, the glass transition and the configurational entropy.", "heat_capacity_j_per_g_k": {"100 K": 0.141, "150 K": 0.19, "200 K": 0.226, "250 K": 0.252, "300 K": 0.271, "400 K": 0.294, "500 K": 0.307, "600 K": 0.315}, "vibrational_entropy_at_300_k_j_per_k_and_mole_of_atoms": 26.5, "zero_point_energy_mev_per_atom": 56.7}, "vibrations": {"method": "Our sums over the same harmonic r²SCAN+rVV10 modes and Allen–Feldman diffusivities of our DFT code, with the cells pooled. A participation ratio is 1 where all atoms share a mode's energy equally.", "known_error": "They weren't checked against measurements. In four cells of various glasses, VASP's wavenumbers agreed within about 5 cm⁻¹ (root mean square). So small a cell describes the lowest band poorly, and overstates a localised mode's participation ratio.", "columns": ["per cent of the modes", "their mean diffusivity in mm²/s", "per cent of the conductivity at 300 K", "their mean participation ratio at Γ", "per cent of the infrared intensity at Γ, by the Born charges of every cell"], "by_wavenumber_per_cm": {"0 to 50": [7.3, 0.37, 13.6, 0.17, 0.6], "50 to 100": [14.3, 0.242, 17.1, 0.23, 2.5], "100 to 150": [9.9, 0.206, 9.9, 0.32, 3.9], "150 to 200": [8.4, 0.205, 8.1, 0.34, 4.5], "200 to 250": [8.4, 0.222, 8.5, 0.32, 5.8], "250 to 300": [6.9, 0.237, 7.1, 0.31, 9.3], "300 to 350": [7.0, 0.26, 7.5, 0.31, 11.1], "350 to 400": [6.5, 0.264, 6.7, 0.28, 9.6], "400 to 450": [5.6, 0.251, 5.0, 0.24, 8.0], "450 to 500": [5.1, 0.237, 4.0, 0.2, 8.6], "500 to 550": [4.5, 0.227, 3.1, 0.19, 9.3], "550 to 600": [4.1, 0.281, 3.2, 0.21, 10.2], "600 to 650": [3.4, 0.313, 2.6, 0.21, 6.4], "650 to 700": [2.5, 0.34, 1.9, 0.22, 4.8], "700 to 750": [2.1, 0.261, 1.1, 0.19, 2.6], "750 to 800": [2.1, 0.099, 0.4, 0.1, 1.9], "800 to 850": [1.3, 0.028, 0.1, 0.06, 0.9], "850 to 900": [0.5, 0.021, 0.0, 0.04, 0.3]}}, "dielectric_response": {"method": "Perturbation theory in r²SCAN+rVV10 by our DFT code, on a shifted 2×2×2 mesh, with the ions' part from the harmonic modes at Γ. One soft mode can dominate that part in a cell, so these are medians over every cell.", "known_error": "These weren't themselves checked against measurements. In 356 oxide cells both constants were a median 2% above those of a method in VASP, whose static constant erred by about 25% against measured oxides. That one was 1.6 to 1.8 times too high for five of nine films with much La or Zr, and only 0.4 to 0.6 of the four highest measured constants, those of Nb₂O₅, SrTa₂O₆, LaLuO₃ and a bismuth borate.", "electronic_dielectric_constant": 4.9, "static_dielectric_constant": 26.4, "mean_born_charges_e": {"Bi": 4.19, "Hf": 5.04, "Nb": 5.63, "O": -2.61, "Pb": 3.16}}, "run_times": ["r²SCAN+rVV10 relaxation, perturbation theory with a field and Allen–Feldman sums in our DFT code, 6 runs (97 to 104 atoms): 803 to 1,249 s each on 16 vCPUs (AMD EPYC)."]}